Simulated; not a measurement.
{"formula": "PbTiO3", "space_group": "Pm-3m", "property": "Seebeck coefficient against doping and temperature", "of": {"carriers": "holes"}, "method": {"name": "Boltzmann equation at a constant relaxation time, on r²SCAN's bands with spin–orbit coupling", "program": "The DFT code and BoltzTraP2 26.3.1"}, "notes": ["BoltzTraP2 interpolated the bands from 178 k-points that symmetry leaves distinct, and misses further points near the edges by about 1 meV.", "Each mass is that of one parabolic band with as many holes and the same conductivity or Seebeck coefficient.", "While one sign of carrier conducts, the coefficient depends on how the relaxation time changes with energy, and not on its length. The second set of values has scattering in proportion to the density of states, which in doped crystals missed measurements by more, nearly always falling short, and sometimes had the wrong sign.", "Doping only moves the Fermi level in the static crystal's bands, which is crude at 10²¹ per cm³. Phonon drag and polarons are left out, and whether the crystal can be so doped or so heated isn't calculated.", "The remaining notes are on the crystal's structure and ground state.", "A real form can lie above another if it is made at high pressure or temperature. DFT can also misrank two forms, as r²SCAN puts rutile above anatase, and hcp Co above bcc.", "The gap in r²SCAN is typically 20 to 30% too narrow, by our tests."], "caution": "Some of these results are doubtful; see the notes after them.", "values": {"net_doping_per_cm3": [1e+18, 1e+19, 1e+20, 1e+21], "seebeck_coefficient_microvolt_per_K": {"300 K": [503, 307, 131, 36], "600 K": [596, 399, 210, 78], "900 K": [660, 462, 270, 124]}, "seebeck_coefficient_with_scattering_by_density_of_states_microvolt_per_K": {"300 K": [450, 256, 91, 13], "600 K": [540, 343, 157, 23], "900 K": [593, 395, 203, 42]}, "conductivity_over_relaxation_time_1e18_per_ohm_m_s": {"300 K": [0.06, 0.59, 5.7, 44], "600 K": [0.054, 0.54, 5.3, 42], "900 K": [0.049, 0.49, 4.8, 39]}, "fermi_level_below_the_valence_band_top_eV": {"300 K": [-0.09, -0.03, 0.06, 0.29], "600 K": [-0.23, -0.11, 0.03, 0.27], "900 K": [-0.4, -0.22, -0.03, 0.23]}, "conductivity_mass_in_electron_masses": {"300 K": [0.47, 0.48, 0.5, 0.64], "600 K": [0.52, 0.52, 0.54, 0.67], "900 K": [0.58, 0.58, 0.59, 0.73]}, "seebeck_mass_in_electron_masses": {"300 K": [1.1, 1.1, 1.1, 1.2], "600 K": [1.1, 1.1, 1.1, 1.4], "900 K": [1.2, 1.2, 1.2, 1.6]}, "highest_power_factor_over_relaxation_time_1e10_W_per_m_K2_s": {"300 K": 9.8, "600 K": 26, "900 K": 59}, "doping_at_that_power_factor_per_cm3": {"300 K": 9e+19, "600 K": 3e+20, "900 K": 1e+21}, "seebeck_coefficient_at_that_power_factor_microvolt_per_K": {"300 K": 136, "600 K": 133, "900 K": 124}, "gap_of_these_bands_eV": 1.88}, "structure": {"cell": {"a": 3.935}, "sites": [["Pb", "1a", 0, 0, 0], ["Ti", "1b", 0.5, 0.5, 0.5], ["O", "3c", 0, 0.5, 0.5]], "relaxed_in": "r²SCAN", "starting_structure": "a measured one from the Crystallography Open Database"}, "ground_state": {"method": "r²SCAN", "program": "dft", "energy_above_hull_meV_per_atom": 30, "magnetic_order": "none"}, "notes_on_the_results": {"notes": ["The bands have a gap of 1.88 eV, against a gap of 1.92 eV without spin–orbit coupling.", "Within 0.3 eV of their top, the valence bands have maxima at X (3 valleys). Valleys with a barrier of under 15 meV between them count as one.", "The highest power factor is sought among the dopings of 10¹⁷ to 10²¹ per cm³ that give the coefficient the carriers' own sign, and leave the Fermi level within 0.5 eV of the gap. At 900 K it is still rising at one of those limits.", "The remaining notes are on the crystal's structure and ground state.", "The crystal lies 30 meV per atom above another structure of this formula, a measured one (COD 2107521) in space group P4mm."], "on_the_method": {"known_error": "In our only tests with gaps over 1 eV in r²SCAN, on three oxides and TiCoSb, whose gaps reach 2.2 eV, it fell short of all 14 measured coefficients, typically by a third."}}, "run_times": {"this_property": ["r²SCAN+SOC single point with band energies, 3 runs (5 atoms, 128 k-points): from 6 s (bands at 40 k-points) to 10 s (bands at 93 k-points) on 4 vCPUs (AMD EPYC), summing to 24 s.", "BoltzTraP2, band interpolation and Boltzmann transport (5 atoms, 6 bands, 178 irreducible k-points): 7 s on 4 vCPUs (AMD EPYC).", "BoltzTraP2, band interpolation and search for valleys (5 atoms, 6 bands, 178 irreducible k-points): 4 s on 4 vCPUs (AMD EPYC).", "Together these used 2.3 vCPU-minutes."]}}